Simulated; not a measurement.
{"series": "The ions of Rh(NMe2)ₙ, in the gas", "what_changes": "the number of NMe2 ligands, n", "about": "These values are gathered from the members' own records, and the series may have further members that aren't given here. A pair of members is compared in the methods that have both. The methods disagree on it if two put it in opposite orders, each by more than any stated margin, and it's otherwise too close to tell if one is within that margin. Signs are counted likewise. A percentage is null where the mean size is within the margin. Agreement between methods doesn't show that they're right.", "quantities": [{"quantity": "the vertical ionisation energy, in eV", "methods_and_checks": ["Single points in PySCF, in a triple-zeta basis with diffuse functions (quadruple zeta for CCSD(T)), on ωB97X-D3(BJ) structures, with a shared spin–orbit shift and, unless the value is vertical, zero-point energy. A member may never have been made. The check that follows covers only the members that are marked as within it. On 24 measured vertical ionisation energies of transition metals' compounds (d⁰ and d¹⁰ halides and oxides, metallocenes and two carbonyls), ωB97M-V is off by a mean of 0.22 eV (2.3%), which passes the limit of 5% that was set beforehand, as do its trends."], "members": [{"member": "Rh(NMe2)", "ωB97M-V": 6.82, "PBE0-D3(BJ)": 6.71, "r²SCAN-D4": 6.73, "B2GP-PLYP-D3(BJ)": 6.82, "CCSD(T)": 6.87}, {"member": "Rh(NMe2)2", "note": "In ωB97M-V, Rh(NMe2)2⁺ at the neutral's structure is a mixture of spins (⟨S²⟩ is 0.50, against 0.00 for a pure singlet), and no energy is corrected for that.", "ωB97M-V": 6.95, "PBE0-D3(BJ)": 6.77, "r²SCAN-D4": 6.64, "B2GP-PLYP-D3(BJ)": 7.37, "CCSD(T)": 7.09}, {"member": "Rh(NMe2)3", "ωB97M-V": 6.88, "PBE0-D3(BJ)": 6.59, "r²SCAN-D4": 6.42, "B2GP-PLYP-D3(BJ)": 6.59}], "agreement": {"margin": 0.05, "all methods": {"on_each_member's_sign": {"agree": 3, "disagree": 0}, "on_each_pair's_order": {"agree": 1, "disagree": 2}}, "PBE0-D3(BJ) against ωB97M-V": {"on_each_member's_sign": {"agree": 3, "disagree": 0}, "on_each_pair's_order": {"agree": 2, "disagree": 1}, "mean_difference": -0.193, "mean_absolute_difference_as_percent_of_the_mean_size": 2.8, "mean_absolute_difference_in_changes_between_members_as_percent_of_their_mean_size": 138.5}, "r²SCAN-D4 against ωB97M-V": {"on_each_member's_sign": {"agree": 3, "disagree": 0}, "on_each_pair's_order": {"agree": 1, "disagree": 2}, "mean_difference": -0.287, "mean_absolute_difference_as_percent_of_the_mean_size": 4.2, "mean_absolute_difference_in_changes_between_members_as_percent_of_their_mean_size": 284.6}, "B2GP-PLYP-D3(BJ) against ωB97M-V": {"on_each_member's_sign": {"agree": 3, "disagree": 0}, "on_each_pair's_order": {"agree": 2, "disagree": 1}, "mean_difference": 0.0433, "mean_absolute_difference_as_percent_of_the_mean_size": 3.4, "mean_absolute_difference_in_changes_between_members_as_percent_of_their_mean_size": 546.2}, "CCSD(T) against ωB97M-V": {"on_each_member's_sign": {"agree": 2, "disagree": 0}, "on_each_pair's_order": {"agree": 1, "disagree": 0}, "mean_difference": 0.095, "mean_absolute_difference_as_percent_of_the_mean_size": 1.4, "mean_absolute_difference_in_changes_between_members_as_percent_of_their_mean_size": 69.2}}}, {"quantity": "the adiabatic ionisation energy, in eV", "methods_and_checks": ["Single points in PySCF, in a triple-zeta basis with diffuse functions (quadruple zeta for CCSD(T)), on ωB97X-D3(BJ) structures, with a shared spin–orbit shift and, unless the value is vertical, zero-point energy. A member may never have been made. Each ion has the lowest form that any start reached. Other isomers weren't searched for, and may lie lower. The check that follows covers only the members that are marked as within it. On 23 measured adiabatic ionisation energies of transition metals' compounds (small oxides, carbonyls, Cp compounds and three monofluorides), ωB97M-V is off by a mean of 0.22 eV (2.9%), which passes the limit of 5% that was set beforehand, as do its trends."], "members": [{"member": "Rh(NMe2)", "note": "The doublet of Rh(NMe2)⁺ lies too close to its quartet to be sure of its spin.", "ωB97M-V": 6.74, "PBE0-D3(BJ)": 6.67, "r²SCAN-D4": 6.71, "B2GP-PLYP-D3(BJ)": 6.77, "CCSD(T)": 6.83}, {"member": "Rh(NMe2)2", "note": "The methods disagree on the spin of Rh(NMe2)2⁺: the triplet is lower in B2GP-PLYP-D3(BJ), by up to 0.07 eV. The relaxed Rh(NMe2)2⁺ is taken as the singlet in every method. In ωB97M-V, Rh(NMe2)2⁺ is a mixture of spins (⟨S²⟩ is 0.90, against 0.00 for a pure singlet), and no energy is corrected for that.", "ωB97M-V": 6.77, "PBE0-D3(BJ)": 6.6, "r²SCAN-D4": 6.48, "B2GP-PLYP-D3(BJ)": 7.14, "CCSD(T)": 6.87}, {"member": "Rh(NMe2)3", "note": "Rh(NMe2)3⁺ keeps 1 imaginary mode, of up to 89i cm⁻¹, which pushing the atoms that way didn't remove.", "ωB97M-V": 6.84, "PBE0-D3(BJ)": 6.57, "r²SCAN-D4": 6.42, "B2GP-PLYP-D3(BJ)": 6.58}], "agreement": {"margin": 0.05, "all methods": {"on_each_member's_sign": {"agree": 3, "disagree": 0}, "on_each_pair's_order": {"agree": 0, "disagree": 3}}, "PBE0-D3(BJ) against ωB97M-V": {"on_each_member's_sign": {"agree": 3, "disagree": 0}, "on_each_pair's_order": {"agree": 0, "disagree": 1, "too_close_to_tell": 2}, "mean_difference": -0.17, "mean_absolute_difference_as_percent_of_the_mean_size": 2.5, "mean_absolute_difference_in_changes_between_members_as_percent_of_their_mean_size": 200.0}, "r²SCAN-D4 against ωB97M-V": {"on_each_member's_sign": {"agree": 3, "disagree": 0}, "on_each_pair's_order": {"agree": 0, "disagree": 2, "too_close_to_tell": 1}, "mean_difference": -0.247, "mean_absolute_difference_as_percent_of_the_mean_size": 3.6, "mean_absolute_difference_in_changes_between_members_as_percent_of_their_mean_size": 390.0}, "B2GP-PLYP-D3(BJ) against ωB97M-V": {"on_each_member's_sign": {"agree": 3, "disagree": 0}, "on_each_pair's_order": {"agree": 0, "disagree": 2, "too_close_to_tell": 1}, "mean_difference": 0.0467, "mean_absolute_difference_as_percent_of_the_mean_size": 3.2, "mean_absolute_difference_in_changes_between_members_as_percent_of_their_mean_size": 630.0}, "CCSD(T) against ωB97M-V": {"on_each_member's_sign": {"agree": 2, "disagree": 0}, "on_each_pair's_order": {"agree": 0, "disagree": 0, "too_close_to_tell": 1}, "mean_difference": 0.095, "mean_absolute_difference_as_percent_of_the_mean_size": 1.4, "mean_absolute_difference_in_changes_between_members_as_percent_of_their_mean_size": null}}}, {"quantity": "the adiabatic electron affinity, in eV", "methods_and_checks": ["Single points in PySCF, in a triple-zeta basis with diffuse functions (quadruple zeta for CCSD(T)), on ωB97X-D3(BJ) structures, with a shared spin–orbit shift and, unless the value is vertical, zero-point energy. A member may never have been made. Each ion has the lowest form that any start reached. Other isomers weren't searched for, and may lie lower. The check that follows covers only the members that are marked as within it. On 36 measured adiabatic electron affinities of transition metals' compounds (mostly oxides and carbonyls, with only two halides), ωB97M-V is off by a mean of 0.20 eV (9.8%), which passes the limit of 12% that was set beforehand, as do its trends."], "members": [{"member": "Rh(NMe2)", "note": "In ωB97M-V, Rh(NMe2)⁻ is a mixture of spins (⟨S²⟩ is 1.12, against 0.75 for a pure doublet), and no energy is corrected for that.", "ωB97M-V": 0.61, "PBE0-D3(BJ)": 0.65, "r²SCAN-D4": 0.77, "B2GP-PLYP-D3(BJ)": 0.58, "CCSD(T)": 0.82}, {"member": "Rh(NMe2)2", "note": "The methods disagree on the spin of Rh(NMe2)2⁻: the triplet is lower in ωB97M-V, by up to 0.03 eV. The relaxed Rh(NMe2)2⁻ is taken as the singlet in every method. In B2GP-PLYP-D3(BJ) and CCSD(T) the vertical affinity is above the adiabatic one, by up to 0.31 eV in electronic energy, which a method's own lowest structures and states couldn't give. These are single points on ωB97X-D3(BJ)'s, so at least one of the two values is poor there. Its own record has more doubts.", "ωB97M-V": 1.06, "PBE0-D3(BJ)": 0.95, "r²SCAN-D4": 1.0, "B2GP-PLYP-D3(BJ)": 0.86, "CCSD(T)": 1.13}, {"member": "Rh(NMe2)3", "ωB97M-V": 0.73, "PBE0-D3(BJ)": 0.5, "r²SCAN-D4": 0.41, "B2GP-PLYP-D3(BJ)": 0.22}], "agreement": {"margin": 0.05, "all methods": {"on_each_member's_sign": {"agree": 3, "disagree": 0}, "on_each_pair's_order": {"agree": 2, "disagree": 1}}, "PBE0-D3(BJ) against ωB97M-V": {"on_each_member's_sign": {"agree": 3, "disagree": 0}, "on_each_pair's_order": {"agree": 2, "disagree": 1}, "mean_difference": -0.1, "mean_absolute_difference_as_percent_of_the_mean_size": 15.8, "mean_absolute_difference_in_changes_between_members_as_percent_of_their_mean_size": 60.0}, "r²SCAN-D4 against ωB97M-V": {"on_each_member's_sign": {"agree": 3, "disagree": 0}, "on_each_pair's_order": {"agree": 2, "disagree": 1}, "mean_difference": -0.0733, "mean_absolute_difference_as_percent_of_the_mean_size": 22.5, "mean_absolute_difference_in_changes_between_members_as_percent_of_their_mean_size": 106.7}, "B2GP-PLYP-D3(BJ) against ωB97M-V": {"on_each_member's_sign": {"agree": 3, "disagree": 0}, "on_each_pair's_order": {"agree": 2, "disagree": 1}, "mean_difference": -0.247, "mean_absolute_difference_as_percent_of_the_mean_size": 30.8, "mean_absolute_difference_in_changes_between_members_as_percent_of_their_mean_size": 106.7}, "CCSD(T) against ωB97M-V": {"on_each_member's_sign": {"agree": 2, "disagree": 0}, "on_each_pair's_order": {"agree": 1, "disagree": 0}, "mean_difference": 0.14, "mean_absolute_difference_as_percent_of_the_mean_size": 16.8, "mean_absolute_difference_in_changes_between_members_as_percent_of_their_mean_size": 31.1}}}, {"quantity": "the peak of the total cross section for ionisation by electrons, in Å²", "methods_and_checks": ["The binary-encounter-Bethe (BEB) model, on PySCF's Hartree–Fock orbitals with its threshold moved to DFT's ionisation energy, or on G₀W₀'s levels from ωB97X-D3(BJ). Both have core potentials beyond Ne. On 1 measured peak cross section of a transition metal's compound, BEB on Hartree–Fock's levels is off by 0.30 Å² (2.0%), but that is too few to judge."], "members": [{"member": "Rh(NMe2)", "BEB on Hartree–Fock's levels": 14.8, "BEB on G₀W₀'s levels": 18.0}, {"member": "Rh(NMe2)2", "BEB on Hartree–Fock's levels": 21.2, "BEB on G₀W₀'s levels": 25.8}, {"member": "Rh(NMe2)3", "BEB on Hartree–Fock's levels": 29.2, "BEB on G₀W₀'s levels": 35.2}], "agreement": {"BEB on G₀W₀'s levels against BEB on Hartree–Fock's levels": {"on_each_member's_sign": {"agree": 3, "disagree": 0}, "on_each_pair's_order": {"agree": 3, "disagree": 0}, "mean_difference": 4.6, "mean_absolute_difference_as_percent_of_the_mean_size": 21.2, "mean_absolute_difference_in_changes_between_members_as_percent_of_their_mean_size": 19.4}}}, {"quantity": "the mean static electronic polarisability, in Å³", "methods_and_checks": ["ωB97M-V without its VV10 term, in PySCF, with all electrons in x2c-TZVPPall and diffuse functions. The polarisability is the electronic part alone, from the dipole in small static fields. The check that follows covers only the members that are marked as within it. On 16 measured polarisabilities (of hydrides, halides, three metallocenes and OsO4), ωB97M-V is off by a mean of 0.31 Å³ (3.6%), which passes the limit of 6% that was set beforehand, as do its trends."], "members": [{"member": "Rh(NMe2)", "ωB97M-V": 11.7}, {"member": "Rh(NMe2)2", "ωB97M-V": 18.8}, {"member": "Rh(NMe2)3", "ωB97M-V": 23.9}]}]}